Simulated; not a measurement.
{"formula": "LaYAg", "space_group": "I4mm", "property": "magnetic ground state among collinear orders", "method": {"name": "r²SCAN", "program": "dft", "known_error": "On metals with no moment on V to Ni or in an f shell in our tests, it told rightly whether a magnet has a net moment or is an antiferromagnet in 4 of 7, gave moments to 7 of 18 that have no magnetic order, and made weak magnets' moments several times too large. Its competing phases and elements may have used any of our builds. Put on one zero, their energies agreed within 0.13 meV per atom in nine of ten, but about one magnetic run in fifty ended in another state."}, "notes": ["The moments are spins alone, and a site's is that within a sphere whose radius is about 0.4 of its atom's shortest bond.", "r²SCAN can give a metal moments that are too large, or that the real one lacks, and can choose the wrong order."], "caution": "Some of these results are doubtful; see the notes after them.", "structure": {"cell": {"a": 3.714, "c": 12.732}, "sites": [["La", "2a", 0, 0, 0], ["Y", "2a", 0, 0, 0.2924], ["Ag", "2a", 0, 0, 0.666]], "relaxed_in": "r²SCAN", "starting_structure": "a calculated one from the Alexandria database"}, "values": {"magnetic_order": "ferromagnetic", "kind_of_order_is_decided_in_this_method": true, "net_moment_μB_per_formula_unit": 1.27, "magnetisation_T": 0.17, "site_moments_μB": {"La": 0.35, "Y": 0.24}, "spin_polarisation_at_fermi_level_percent": -3, "list_of_orders": [{"order": "parallel spins", "energy_meV_per_magnetic_atom": 0}, {"order": "spins opposed in none of the La–La pairs at 3.71 Å and 1/5 of the La–Y pairs at 3.73 Å", "energy_meV_per_magnetic_atom": 14.6}, {"order": "spins opposed in none of the La–La pairs at 3.71 Å and 1/3 of the La–Y pairs at 3.73 Å (0.3 μB on only half of the La and 0.2 μB on only half of the Y)", "energy_meV_per_magnetic_atom": 15.6}]}, "ground_state": {"method": "r²SCAN", "program": "dft", "energy_above_hull_meV_per_atom": 40}, "notes_on_the_results": {"notes": ["By their coarse meshes of k-points, the list's energies can be several meV off.", "The polarisation is averaged over about 0.1 eV, and is negative since it favours the minority spin.", "This is the lowest state found from ten collinear starts. The list's distances and energies, per La or Y atom, are from rougher runs with fewer k-points, on the structure relaxed from parallel spins. With the two compared states relaxed and with the full k-points, the best other state lies 11.3 meV per La or Y atom higher. The list leaves out further states, from +19.0 up."]}}